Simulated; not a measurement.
{"formula": "CsSCN", "space_group": "Pnma", "property": "point defect", "of": {"defect": "F on S's site"}, "method": {"name": "DD-RSH-CAM supercell at one k-point, with the atoms held where r²SCAN+rVV10 left them after a search in PBEsol, and corrected for its size", "program": "VASP 6.6.1, with our DFT code for the band gap and the permittivities, and pydefect 0.10.1 for the correction", "known_error": "Seventeen donors' levels were 0.19 eV from measured ones on average, but the six deeper than 0.1 eV were 0.4 off and the worst 1.7."}, "notes": ["Charges from +1 to −1 were calculated, in a supercell of 48 atoms whose images lie 10.0 Å apart. There, at one mean-value k-point, away from Γ, VASP relaxed eleven defect structures with PBEsol, and then, with r²SCAN+rVV10, the best at each charge that the defect held. A relaxation stops, often at its first step in the second functional, once it is predicted to gain under 4 meV more in the first or 8 meV in the second, and that gain is counted. One that runs out of steps may have up to 50 meV left. The size correction (after Kumagai and Oba) uses a static permittivity of 4.4 to 5.7 by axis.", "VASP then ran DD-RSH-CAM on four of the defect's structures and on the perfect cell, with the atoms held. Those are the states that were stable in r²SCAN or might become so, and the hybrid hasn't tested any other charge. The valence-band top is the perfect cell's highest level, moved by r²SCAN's step from its k-point to the true top, and the gap of 7.3 eV is DD-RSH-CAM's by our DFT code. DD-RSH-CAM's share of exact exchange falls from 100% at short range to 36% at long range, which is the inverse of the crystal's electronic permittivity, and is half way between at 0.4 Å.", "Only the nearest neighbours are listed, so longer bonds may be left out.", "The remaining notes are on the crystal's structure and ground state.", "The gap in r²SCAN+rVV10 is typically 20 to 30% too narrow, by our tests."], "caution": "Some of these results are doubtful; see the notes after them.", "values": {"host_band_gap_eV": 7.31, "stable_charges": [1, -1], "transition_levels": [{"charges": "+1/-1", "above_valence_band_eV": 2.75, "below_conduction_band_eV": 4.56}]}, "structure": {"cell": {"a": 7.885, "b": 6.186, "c": 8.346}, "sites": [["Cs", "4c", 0.1768, 0.25, 0.1094], ["C", "4c", 0.1697, 0.25, 0.5605], ["N", "4c", 0.2845, 0.25, 0.4698], ["S", "4c", 0.0153, 0.25, 0.6906]], "relaxed_in": "r²SCAN+rVV10", "starting_structure": "a calculated one from the Materials Project"}, "ground_state": {"method": "r²SCAN+rVV10", "program": "our DFT code", "energy_above_hull_meV_per_atom": 9, "magnetic_order": "none"}, "notes_on_the_results": {"notes": ["As the Fermi level rises through the gap, the defect's charge goes from +1 to −1. (+1/−1) lies 2.75 eV above the valence-band top and 4.56 eV below the conduction-band bottom. It takes more than one electron at once (negative U), and there the charge 0 lies 0.55 eV higher.", "Counting from the valence-band top, the study from r²SCAN+rVV10's energies, in HSE06's gap of 5.4 eV, has (+1/0) unsettled at 0.91 eV; (0/−1) at 2.07 eV. That puts (0/−1) 3.38 eV below HSE06's conduction-band bottom. That study's energy at a charge of 0 isn't plain r²SCAN's, whose self-interaction tends to spread a carrier. The trapped hole's energy is taken from its orbital, as calculated in the same structure without that carrier.", "At a charge of +1, it has 1 C at 1.27 Å, where S had 1 C at 1.63 Å, and lies 0.7 Å off the site. At a charge of −1, it has 4 Cs at 2.66 to 2.94 Å and 1 C at 3.05 Å, where S had 1 C at 1.63 Å, and lies 1.3 Å off the site, and one Cs atom has moved 1.3 Å towards the defect's site.", "At a charge of +1, DD-RSH-CAM leaves a force of 1.8 eV/Å, net of any in the perfect cell, on an atom, so that state might gain up to some tenths of an eV by relaxing. With self-interaction taken out, the study in r²SCAN traps a hole 2.07 eV from the valence-band top, at a charge of 0. Methods can differ by half an eV or more on such a carrier, even on one structure.", "At a charge of −1 at least one starting structure didn't settle, or rearranged the whole cell, and is left out."]}, "run_times": {"this_property": ["Our DFT code, r²SCAN DFPT permittivity and Born charges with their ground state (16 atoms, 24 k-points, further k-points of its own for the field's response): 12 s on 16 vCPUs (AMD EPYC).", "Our DFT code, RPA@r²SCAN dielectric matrix at one q-point with its ground state (16 atoms, 2 k-points, 1,698 empty bands, 150 eV screening cutoff): 61 s on 16 vCPUs (AMD EPYC).", "Our DFT code, DD-RSH-CAM single point (16 atoms, 3×3×3 k-mesh): 59 s on 16 vCPUs (AMD EPYC).", "Our DFT code, DD-RSH-CAM's screened stand-in single point with band energies (16 atoms, 3×3×3 k-mesh, bands at 2 k-points): 1.9 min on 16 vCPUs (AMD EPYC).", "Our DFT code, r²SCAN single point, 2 runs (16 atoms): 10 s (24 k-points) and 18 s (96 k-points) on 4 vCPUs (AMD EPYC).", "Our DFT code, r²SCAN single point with band energies (16 atoms, 24 k-points, bands at 36 k-points): 7 s on 16 vCPUs (AMD EPYC).", "Our DFT code, r²SCAN single point with band energies, 2 runs (16 atoms, 24 k-points): 9 s (bands at 7 k-points) and 11 s (bands at 12 k-points) on 4 vCPUs (AMD EPYC).", "Our DFT code, HSE06 single point with band energies (16 atoms, 3×3×3 k-mesh, bands at 2 k-points): 81 s on 16 vCPUs (AMD EPYC).", "Our DFT code, r²SCAN single point with band energies (16 atoms, 54 k-points, bands at 4 k-points): 15 s on 4 vCPUs (AMD EPYC).", "Our DFT code, r²SCAN DFPT Γ-point phonons, permittivity and Born charges with their ground state (16 atoms, 24 k-points, further k-points of its own for the field's response): 32 s on 16 vCPUs (AMD EPYC).", "pydefect, finite-size charge corrections, 15 runs: 2 to 3 s each on 4 vCPUs, summing to 36 s.", "Its runs, timed or not, include those on the perfect crystal, and the semilocal search for the defect's structures."]}}